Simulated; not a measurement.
{"formula": "K4GdNp3O12", "space_group": "Im-3m", "property": "magnetic ground state among collinear orders", "method": {"name": "r²SCAN", "program": "dft", "known_error": "On compounds of Ce, Yb and the actinides in our tests, it told rightly whether a magnet has a net moment or is an antiferromagnet in 29 of 41, and gave moments to 30 of 43 that have no magnetic order."}, "notes": ["The moments are spins alone, and a site's is that within a sphere whose radius is about 0.4 of its atom's shortest bond.", "A label such as O1 counts that element's sites, in the structure's order.", "The values with spin–orbit coupling rest on a further run, with no atom moved and the spins started along c. All the others leave it out. A small change in an actinide's spin doesn't show that the coupling matters little.", "A partly filled 5f shell has several states in r²SCAN, and a calculation can end in one that is up to 0.1 eV per atom above the lowest, with another gap and another ranking of the magnetic orders.", "The moments on neptunium are the spins alone, without the orbital moment, which opposes the spin and is usually as large or larger. The real moments on neptunium, and their order, may be quite different, or they may vanish.", "r²SCAN puts the filled 5f levels of neptunium too high and the empty ones too low, so the real gap may be much wider than r²SCAN's, as it was by 1.5 to 2 eV in our tests of three dioxides.", "The ground state's band edges weren't searched for again with spin–orbit coupling, so its gap with that may be too wide. The ground state's two gaps alone don't show whether spin–orbit coupling has inverted the bands.", "With spin–orbit coupling a gap in r²SCAN is usually too narrow, unless the bands are inverted, so it needn't be nearer the real one than the gap without."], "caution": "Some of these results are doubtful; see the notes after them.", "values": {"magnetic_order": "antiferromagnetic", "kind_of_order_is_decided_in_this_method": false, "net_moment_μB_per_formula_unit": 0.0, "site_moments_μB": {"Gd": [6.84, -6.84], "Np": [1.65, -1.65, 1.03, -1.03], "O1": [0.05, -0.05, 0.0], "O2": [0.06, -0.06]}, "without_it_on_the_same_k_points": {"sizes_of_spin_moments_μB": {"Gd": 6.84, "Np": {"from": 1.03, "to": 1.65}}}, "list_of_orders": [{"order": "parallel spins", "energy_meV_per_magnetic_atom": 0}, {"order": "Gd opposed to Np (spins opposed in none of the Np–Np pairs at 4.28 Å and all of the Gd–Np pairs at 4.28 Å)", "energy_meV_per_magnetic_atom": 0.4}, {"order": "spins opposed in 1/3 of the Np–Np pairs at 4.28 Å and 2/3 of the Gd–Np pairs at 4.28 Å", "energy_meV_per_magnetic_atom": 0.5}, {"order": "the ground state's order (spins opposed in 1/3 of the Np–Np pairs at 4.28 Å and 1/3 of the Gd–Np pairs at 4.28 Å)", "energy_meV_per_magnetic_atom": 2.2}, {"order": "spins opposed in all of the Np–Np pairs at 4.28 Å and none of the Gd–Np pairs at 4.28 Å", "energy_meV_per_magnetic_atom": 31}]}, "structure": {"cell": {"a": 8.565}, "sites": [["K", "8c", 0.25, 0.25, 0.25], ["Gd", "2a", 0, 0, 0], ["Np", "6b", 0, 0.5, 0.5], ["O", "12d", 0.25, 0, 0.5], ["O", "12e", 0.2672, 0, 0]], "relaxed_in": "r²SCAN", "starting_structure": "a guess, made by putting other elements into another crystal's structure, and relaxing or resizing it with learned potentials"}, "ground_state": {"method": "r²SCAN", "program": "dft", "energy_above_hull_meV_per_atom": 0}, "notes_on_the_results": {"notes": ["By their coarse meshes of k-points, the list's energies can be several meV off.", "The magnetic order is undecided, since the lowest states are too close to rank with confidence. One of them has a net moment of 5.0 μB per formula unit, and the values are for another. Np spins are opposed in 1/3 of the Np–Np pairs at 4.28 Å and in 2/3 at 6.06 Å. Gd spins are opposed in all of the Gd–Gd pairs at 7.42 Å and in none at 8.57 Å. The spins form alternating (100) layers, 4.3 Å apart. The pairs of Np spins that O bridges at over 140° are Np–O–Np at 4.28 Å (180°), 1/3 opposed.", "This is the lowest state found from 27 collinear starts. The list's distances and energies, per Gd or Np atom, are from rougher runs with fewer k-points, on one structure close to the final one. With the two compared states relaxed and with the full k-points, this state lies 39 meV per Gd or Np atom below parallel spins. The list leaves out further states, from +1.7 up.", "Parallel spins weren't found with it split alike, so the difference between the two isn't a coupling of spins alone.", "A distortion to a lower symmetry strains the crystal by up to 0.2% and shifts atoms by up to 0.09 Å, which is averaged out in the structure that is given. Before that averaging, 2/3 of Np has 6 O (2 at 2.00, 2 at 2.06 and 2 at 2.14 Å) and 1/3 has 6 O (2 at 1.98, 2 at 2.22 and 2 at 2.23 Å)."]}}